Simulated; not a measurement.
{"formula": "CuMgRhF6", "space_group": "P4_2nm", "property": "magnetic ground state among collinear orders", "method": {"name": "r²SCAN", "program": "dft", "known_error": "On insulators without a U in our tests, it told rightly whether a magnet has a net moment or is an antiferromagnet in 124 of 135, missed measured ordered moments by 0.4 μB on average, and gave an order to 9 of 22 that really have none. Its competing phases and elements may have used any of our builds. Put on one zero, their energies agreed within 0.13 meV per atom in nine of ten, but about one magnetic run in fifty ended in another state."}, "notes": ["r²SCAN puts Cu's and Ag's filled d levels too high, so such a compound's gap is typically 1 to 2 eV too narrow, and can close."], "values": {"magnetic_order": "none", "kind_of_order_is_decided_in_this_method": true, "net_moment_μB_per_formula_unit": 0.0}, "structure": {"cell": {"a": 4.743, "c": 9.465}, "sites": [["Cu", "2a", 0, 0, 0], ["Mg", "2a", 0, 0, 0.3308], ["Rh", "2a", 0, 0, 0.6656], ["F", "4c", 0.1903, 0.1903, 0.4995], ["F", "4c", 0.1988, 0.1988, 0.1718], ["F", "4c", 0.2032, 0.2032, 0.8253]], "relaxed_in": "r²SCAN", "starting_structure": "a calculated one from the Alexandria database"}, "ground_state": {"method": "r²SCAN", "program": "dft", "energy_above_hull_meV_per_atom": 109}, "notes_on_the_results": {"notes": ["No moments survive from a start with parallel spins."]}}